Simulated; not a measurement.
{"formula": "KYGe2Cl8", "space_group": "P-1", "property": "effective masses", "method": {"name": "r²SCAN+rVV10 without spin–orbit coupling or phonons, as the bare bands' conductivity masses, averaged over each edge's carriers at 300 K", "program": "The DFT code and BoltzTraP2 26.3.1", "known_error": "In our tests against HSE06 with spin–orbit coupling, r²SCAN's mean masses were 8% off for the electrons of 12 semiconductors and 13% off for the holes of nine, which were mostly too light."}, "notes": ["A carrier's mass is the harmonic mean over directions.", "The distance to the next band is the least at one k-point, among the states within 0.1 eV of the edge.", "Coordinates of k are in the reciprocal axes of the conventional cell.", "The remaining notes are on the crystal's structure and ground state.", "The gap of a halide in r²SCAN+rVV10 is typically 25 to 35% too narrow, by our tests."], "values": {"electron_mass_mₑ": 1.3, "electron_masses_by_direction_mₑ": {"at 7° from [11−1]": 0.69, "at 25° from [1−10]": 1.5, "at 21° from [101]": 4.3}, "electron_density_of_states_mass_mₑ": 2.6, "effective_density_of_conduction_states_at_300_K_per_cm3": 1e+20, "conduction_bottom_at": "zone-boundary point k = (0, 0.5, 0)", "distance_to_the_next_conduction_band_eV": 0.14, "hole_mass_mₑ": 1.7, "hole_masses_by_direction_mₑ": {"at 12° from [1−10]": 0.89, "at 19° from the normal to the ab plane": 2.4, "at 20° from [110]": 4.7}, "hole_density_of_states_mass_mₑ": 2.5, "effective_density_of_valence_states_at_300_K_per_cm3": 1e+20, "valence_top_at": "zone-boundary point k = (0, 0.5, 0.5)", "distance_to_the_next_valence_band_eV": 0.04}, "structure": {"cell": {"a": 5.945, "b": 6.673, "c": 8.779, "alpha": 84.95, "beta": 89.04, "gamma": 88.31}, "sites": [["K", "1a", 0, 0, 0], ["Y", "1b", 0, 0, 0.5], ["Ge", "2i", 0.488, 0.4683, 0.2537], ["Cl", "2i", 0.2274, 0.8258, 0.291], ["Cl", "2i", 0.2472, 0.3321, 0.4623], ["Cl", "2i", 0.2769, 0.866, 0.7238], ["Cl", "2i", 0.258, 0.3767, 0.0669]], "relaxed_in": "r²SCAN+rVV10", "starting_structure": "a calculated one from the Alexandria database"}, "ground_state": {"method": "r²SCAN+rVV10", "program": "dft", "energy_above_hull_meV_per_atom": 60, "magnetic_order": "none"}, "run_times": {"this_property": ["r²SCAN+rVV10 single point with band energies, 5 runs (12 atoms, 32 k-points): from 7 s (bands at 74 k-points) to 25 s (bands at 320 k-points) on 16 vCPUs, summing to 93 s.", "BoltzTraP2, band interpolation and Boltzmann transport (12 atoms, 4 bands, 592 irreducible k-points): 6 s on 4 vCPUs (AMD EPYC).", "Together these used 25 vCPU-minutes."]}}